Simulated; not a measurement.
{"formula": "DyNiAl4", "space_group": "Cmcm", "property": "relaxed structure and formation energy", "method": {"name": "r²SCAN", "program": "our DFT code", "known_error": "On compounds of trivalent lanthanides with 4f in the core in our tests, it missed measured volumes by 1.5% and five formation enthalpies by 0.1 eV per atom on average. Its competing phases and elements may have used one too. Put on one zero, their energies agreed within 0.13 meV per atom in nine of ten, but about one magnetic run in fifty ended in another state."}, "notes": ["A learned potential took the relaxation's first steps, and DFT finished it. No distortion of lower symmetry was looked for, except any that an order of spins or orbitals brings, so the crystal may be unstable against one.", "The hull is built from a list of measured and predicted phases of these elements, in the same method. Most of those were relaxed by a learned potential and then loosely by DFT, which in a few left the potential's cell as it was.", "The states at the Fermi level are averaged over about 0.1 eV.", "A label such as Al1 counts that element's sites, in the structure's order.", "The formation energy is relative to hcp Dy (taken without spin, though weak 5d moments would lower it by about 20 meV per atom), ferromagnetic fcc Ni and fcc Al.", "Our list of phases has no other structure of this formula, so none was compared.", "Dy is calculated as trivalent, with its 4f electrons held in the core, so their moment and levels are left out. Its PAW file is pslibrary's, regenerated with an added f projector that was set by agreement with VASP.", "Holding 4f in the core leaves false steps in formation energy from one lanthanide to the next. The energy above the hull mostly cancels these steps. A frozen 4f shell overstates the lanthanides' contraction. In our r²SCAN tests against measured cells, insulators' volumes were typically 2% too large with Pr or Nd and 1 to 2% too small with Dy to Tm, against 0.5% too large with Y, La or Lu."], "values": {"formation_energy_eV_per_atom": -0.59, "energy_above_hull_meV_per_atom": 0, "band_gap_eV": 0.0, "states_at_fermi_level_per_eV_per_atom": 0.32, "unenhanced_sommerfeld_coefficient_mJ_per_K2_per_mol_of_atoms": 0.76, "density_g_per_cm3": 5.37, "volume_Å3_per_atom": 16.95, "magnetic_order_without_4f_moments": "none", "dimensions_of_bonding": 3, "is_polar": false, "nearest_neighbours_Å": {"Ni–Al": 2.29, "Al–Al": 2.59, "Dy–Al": 2.99}, "neighbours": {"Dy": "13 Al at 2.99 to 3.34 Å and 2 Ni at 3.13 Å", "Ni": "7 Al (1 at 2.29, 2 at 2.37 and 4 at 2.46 Å) and 2 Dy at 3.13 Å", "Al1": "8 Al (4 at 2.86, 2 at 2.93 and 2 at 3.29 Å) and 4 Dy at 3.17 Å [cuboctahedron]", "Al2": "1 Ni at 2.29 Å, 8 Al (4 at 2.86 and 4 at 2.95 Å) and 3 Dy (1 at 2.99 and 2 at 3.34 Å) [distorted cuboctahedron]", "Al3": "3 Ni (1 at 2.37 and 2 at 2.46 Å), 6 Al at 2.59 to 2.95 Å and 3 Dy (2 at 3.04 and 1 at 3.23 Å)"}, "shortest_distances_of_other_pairs_Å": {"Ni–Ni": 3.92}, "lowest_mixture_of_other_formulas": [{"formula": "DyNi3Al9", "space_group": "R32", "share_of_atoms": 0.433, "formation_energy_eV_per_atom": -0.558, "structure_is_by_analogy": true}, {"formula": "DyAl2", "space_group": "Fd-3m", "share_of_atoms": 0.4, "formation_energy_eV_per_atom": -0.591, "structure_is_from": "the Materials Project"}, {"formula": "Ni2Al3", "space_group": "P-3m1", "share_of_atoms": 0.167, "formation_energy_eV_per_atom": -0.64, "structure_is_from": "the Materials Project"}], "energy_above_that_mixture_meV_per_atom": -5}, "structure": {"cell": {"a": 4.038, "b": 15.335, "c": 6.571}, "sites": [["Dy", "4c", 0, 0.3822, 0.25], ["Ni", "4c", 0, 0.7265, 0.25], ["Al", "4a", 0, 0, 0], ["Al", "4c", 0, 0.577, 0.25], ["Al", "8f", 0, 0.1894, 0.0532]], "relaxed_in": "r²SCAN", "before_relaxation": {"source": "a calculated one from the Materials Project", "space_group": "Cmcm", "cell": {"a": 4.046, "b": 15.33, "c": 6.55}, "sites": [["Dy", "4c", 0, 0.3826, 0.25], ["Ni", "4c", 0, 0.7261, 0.25], ["Al", "4a", 0, 0, 0], ["Al", "4c", 0, 0.5769, 0.25], ["Al", "8f", 0, 0.1892, 0.053]]}}, "notes_on_the_results": {"notes": ["The relaxed crystal is itself among the listed phases, one from the Materials Project, and the Materials Project or the COD lists a sample in its space group.", "No lower state came from starting with parallel or opposed spins."]}, "run_times": {"relaxation_and_ground_state": ["The learned potential PET-OMat, first guess at the structure, which DFT may not use (12 atoms): 8 s on 4 vCPUs (AMD EPYC).", "Our DFT code, r²SCAN single point, 8 runs (12 atoms): from 8 s (192 k-points, light settings) to 18 s (162 k-points, spin-polarised, light settings) on 4 vCPUs (AMD EPYC), summing to 1.8 min.", "Our DFT code, r²SCAN single point, 5 runs: from 10 s (12 atoms, 480 k-points) to 22 s (24 atoms, 96 k-points, spin-polarised, light settings) on 16 vCPUs (AMD EPYC), summing to 82 s.", "Our DFT code, r²SCAN relaxation, 2 runs (12 atoms): 13 s (200 k-points, 5 steps) and 14 s (480 k-points, 4 steps) on 16 vCPUs (AMD EPYC).", "Our DFT code, r²SCAN single point with band energies (12 atoms, 240 k-points, bands at 217 k-points): 10 s on 16 vCPUs (AMD EPYC).", "Together these used 39 vCPU-minutes."]}}